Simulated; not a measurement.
{"formula": "Ca5Bi3F", "space_group": "I4/mcm", "property": "large polarons", "method": {"name": "r²SCAN+rVV10, by Fröhlich's model and Feynman's solution of it, from the band masses, the Born charges and the vibrations at Γ, with the response to a field in r²SCAN", "program": "dft", "known_error": "In our tests on six simple semiconductors and halides, the electrons' coupling lay within 20% of the value that follows from measurements in five (listed by Devreese, arXiv:cond-mat/0004497) and was half of it in CuCl (whose measured phonon we took from memory), and holes, edges of d or f bands and compounds of Pb, Bi or Po weren't tested."}, "notes": ["Spin–orbit coupling is left out. Where an edge is made of the levels of Bi, other than s levels, it can change that carrier's mass severalfold, and the other values change with the mass.", "Masses are in electron masses, at the polar phonons' energy from each band edge, and α is the Fröhlich coupling. The model leaves out short-range forces, which can trap a carrier whatever its α.", "The remaining notes are on the crystal's structure and ground state.", "Without spin–orbit coupling, the gap in r²SCAN+rVV10 of a compound of Pb, Bi or Po can be far wider than the real one, as it is in PbTe and Bi₂Te₃.", "With spin–orbit coupling a gap in r²SCAN+rVV10 is usually too narrow, so it needn't be nearer the real one than the gap without."], "caution": "Some of these results are doubtful; see the notes after them.", "structure": {"cell": {"a": 8.601, "c": 13.937}, "sites": [["Ca", "4c", 0, 0, 0], ["Ca", "16l", 0.1466, 0.6466, 0.1421], ["Bi", "4a", 0, 0, 0.25], ["Bi", "8h", 0.3429, 0.8429, 0], ["F", "4b", 0, 0.5, 0.25]], "relaxed_in": "r²SCAN+rVV10", "starting_structure": "a guess, made by putting other elements into another crystal's structure, and relaxing or resizing it with learned potentials"}, "values": {"electron_frohlich_coupling": 0.459, "electron_polaron_binding_meV": 9.3, "electron_polaron_mass_m_e": 0.15, "hole_frohlich_coupling": 0.652, "hole_polaron_binding_meV": 13, "hole_polaron_mass_m_e": 0.3, "mean_longitudinal_polar_phonon_meV": 20}, "ground_state": {"method": "r²SCAN+rVV10", "program": "dft", "energy_above_hull_meV_per_atom": 0, "magnetic_order": "none"}, "notes_on_the_results": {"notes": ["ε∞ is 11.18 and ε₀ is 23.6, and 1/ε∞ − 1/ε₀, as a mean over directions, is 0.0469. The longitudinal polar modes that screen most lie between 7 and 37 meV. One mean stands for them only roughly.", "Electrons, at Γ: the conductivity mass is 0.13, and α uses ⟨√m⟩² = 0.13. Summed over the polar modes, α is 0.46, and with a mean phonon of 20 meV the length √(ħ/2mω) is 37.6 Å. The polaron is bound by 9.3 meV, and its mass is 0.15.", "Holes, at Γ: the conductivity mass is 0.27, and α uses ⟨√m⟩² = 0.27, over 2 bands. Summed over the polar modes, α is 0.65, and with a mean phonon of 20 meV the length √(ħ/2mω) is 26.1 Å. The polaron is bound by 13.4 meV, and its mass is 0.30. With the band's anisotropy, the coupling is taken to add to the polaron's mass as α = 0.78 would in a round band. By direction and band, the masses run from about 0.071 to 1.1 or more, so one mass stands for them only roughly.", "With so narrow a calculated gap, ε∞ and a light band's mass can be far off, and the polarons' values with them.", "Spin–orbit coupling closes the gap in r²SCAN+rVV10, so these values, which leave it out, may be far off."]}, "run_times": {"this_property": ["r²SCAN+rVV10 finite-difference Γ-point phonons with their ground state (18 atoms, 75 k-points): 5.4 min on 16 vCPUs (Intel Xeon).", "r²SCAN DFPT permittivity and Born charges with their ground state (18 atoms, 75 k-points, further k-points of its own for the field's response): 96 s on 16 vCPUs (AMD EPYC).", "r²SCAN+rVV10 single point with band energies, 2 runs (18 atoms, 75 k-points): 9 s (bands at 49 k-points) and 12 s (bands at 11 k-points) on 16 vCPUs.", "Together these used 2.0 vCPU-hours."]}}